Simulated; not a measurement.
{"what": "Modifying a surface, as before an etch: OH replaced by F, on hydroxylated monoclinic HfO₂(-111), with 2.3 terminal OH and 2.3 bridging OH per nm²", "coverage": "4 exchanges in the cell, which is 3.1 per nm², or 4/3 for each (1×1) cell of the unreconstructed face", "series": "The coverage changes, through 1, 2, 4 and 6 in the cell.", "method": "Plane-wave PAW DFT in our DFT code, with a smooth cutoff centred on 570 eV, a Γ-centred 2×2 mesh, a dipole correction, and Gaussian smearing of 0.02 eV, extrapolated to zero. Slabs and gases were relaxed in r²SCAN+rVV10. RPBE, rev-vdW-DF2 and HSE06 are single points on the r²SCAN+rVV10 structures and lattice, and of those only rev-vdW-DF2 has dispersion. The cell keeps the untreated lattice, so a modified layer can be strained. Energies have no zero-point, thermal or spin–orbit terms, and none is a barrier. Each slab's energy had a search for lower electronic states, spin-polarised ones included (a lighter one in HSE06). Each gas is the lowest of a few shapes, in each functional's own lowest spin, which needn't be the measured ground state.", "starting_surface": "Hf₃₆H₁₂O₇₈, over 131.0 Å². The slab was cut from the bulk crystal, with 3 trilayers, of which the lowest is held. Water was split on it, at places that were sought with the learned potential PET-MAD and ranked in r²SCAN+rVV10. Its back has the same ending, which is held too. A terminal OH can lean over to bridge two Hf at almost no change of energy, so an adsorbate can move it. On the like face of ZrO₂ every OH is bridging.", "search": "Basin hopping with short anneals, on the learned potentials PET-MAD-XS and PET-MAD-S (1.6), which have no spin, tried 5,264 structures, with the added atoms on the surface, in its bonds and beneath it. The lowest structures on like materials and with other added elements were also tried here, first on a learned potential. The surface's own atoms could move, but none was added or lost beyond the exchange, which fixes only the net composition. A structure didn't count if a molecule had come off (but for a hydride that hydrogen bonds hold), if two like added atoms had bonded, if one lay among the held atoms, or if it stood over 6 Å above the starting top. DFT calculated 16 of them and relaxed 16, with PET-MAD-S choosing the optimiser's steps. The lowest in this cell needn't be the real surface's form, nor one that it can reach.", "known_errors": "This surface's values haven't been checked against measurements. On elemental metals, r²SCAN+rVV10 overbound 14 measured adatoms by a mean 12% of their bonds (0.41 eV), and RPBE erred by 5%. Against nine measured enthalpies of reactions among main-group gases, the bare electronic energies were off by a mean 2% (0.16 eV) in r²SCAN+rVV10, 8% in RPBE, 5% in rev-vdW-DF2 and 2% in HSE06. Against four of tungsten's fluorides, which also lack spin–orbit coupling, r²SCAN+rVV10 overbound by a mean 7% (0.9 eV). Removal energies haven't been checked against measurements, and aren't etch rates. They can jump by several eV between coverages, with how well the hole heals. Of about 1,600 whose remaining atoms another calculation also reached, a fifth were over 10% lower with the rest in its lowest known form. RPBE's removal energies can be far below the others'. In one test each on Si, TiN and HfO₂, relaxing the slabs in RPBE at its own volume raised them by 1, 5 and 19% (up to 0.65 eV), which closed under a fifth of that difference. A second search, twice as hard and from another seed, ended over 0.05 eV a cell above or below the first in 3 of 78 plain overlayers, and in 33 of 76 rebuilt layers. Those 33 differed by a median 3% of the mean reaction energy (0.04 eV), and four by over 10%. On the same structures and one k-point, VASP differed from our DFT code by a mean 0.7% in both 173 reaction energies (0.01 eV) and 100 removal energies (0.03 eV).", "lowest_structure_in_r²SCAN+rVV10": "The added atoms lie on the surface, and break none of its back bonds.", "reaction_energies_eV (negative is downhill)": [{"reaction": "OH(surface) + HF(g) → F(surface) + H₂O(g)", "mean_from_the_starting_surface": {"r²SCAN+rVV10": -0.47, "RPBE": -0.55, "rev-vdW-DF2": -0.43, "HSE06": -0.5}, "methods_on_its_sign": "they agree", "mean_from_2_to_4_in_the_cell": {"r²SCAN+rVV10": -0.37, "RPBE": -0.49, "rev-vdW-DF2": -0.34, "HSE06": -0.42}}, {"reaction": "OH(surface) + 1/2 F₂(g) → F(surface) + 1/2 O₂(g) + 1/2 H₂(g)", "mean_from_the_starting_surface": {"r²SCAN+rVV10": -0.8, "RPBE": -0.89, "rev-vdW-DF2": -0.72, "HSE06": -0.79}, "methods_on_its_sign": "they agree"}], "taking_off_an_atom": {"about": "The energy to take one atom of the surface into the gas, alone or with ligands from within 5 Å. PET-MAD-S ranked up to 12 unlike atoms that have enough within that reach, mostly with only their own and the nearest others, and DFT relaxed what the easiest of those left behind. That had no further search, so each value is an upper bound on its reaction's energy in this cell. A lone atom was taken from a modified site. Bonds and moves are net changes, since a like atom can drop into the hole. Only these products were tried.", "from_this_surface": [{"leaves_as": "HfF₄(g)", "its_unpaired_electrons_in_r²SCAN+rVV10": 0, "energy_eV": {"r²SCAN+rVV10": 7.19, "RPBE": 3.49, "rev-vdW-DF2": 6.04, "HSE06": 5.78}, "methods_on_the_sign": "they agree", "bonds_cut": {"Hf–O": 6, "Hf–F": 6}, "its_ligands": "It had none of its 4 ligands, and took 4 from other atoms.", "atoms_tried": 2, "largest_move_of_the_rest_Å": 1.1}]}, "the_modified_layer": {"about": "All in r²SCAN+rVV10, as means over each group. For the surface's own atoms, two numbers are the values before and after the modification. Bonds are judged by distance. A back bond joins two of the starting surface's atoms, other than H and terminal groups, and counts as broken once it's 25% longer or another atom has gone into it. ICOHP (more negative for a stronger covalent bond, and not a bond energy) and the bond order ICOBI come from our DFT code's own, still provisional projection, and compare only between bonds of the same elements. Bader's charges are left out where their basins are in doubt. Löwdin's depend on the projection, and show only trends.", "added_atoms": [{"atoms": "2 F, bonded to 1 Hf", "height_over_those_Å": 1.87, "Bader_charge_e": -0.73, "Löwdin_charge_e": -0.47, "F–Hf": {"length_Å": 1.936, "range_Å": [1.91, 1.96], "ICOHP_eV": -6.64, "ICOBI": 0.77}}, {"atoms": "2 F, bonded to 2 Hf", "height_over_those_Å": 1.26, "Bader_charge_e": -0.78, "Löwdin_charge_e": -0.47, "F–Hf": {"length_Å": 2.206, "range_Å": [2.05, 2.5], "ICOHP_eV": -3.55, "ICOBI": 0.37}}], "lowest_and_highest_added_atom_over_the_starting_top_Å": [-1.24, -0.13], "mean_distance_to_the_nearest_like_added_atom_Å": {"F": 3.75}, "the_surface's_atoms": [{"atoms": "4 Hf, bonded to 1 F of the added atoms", "rise_Å": 0.0, "Bader_charge_e": [2.72, 2.75], "change_of_Löwdin_charge_e": 0.05, "back_bonds_an_atom": {"before": 6.2, "kept": 6.0, "lost_in_the_exchange": 0.2}, "kept_back_bonds": {"to": "O", "length_Å": [2.154, 2.154], "ICOHP_eV": [-4.36, -4.33], "ICOBI": [0.524, 0.524]}}, {"atoms": "1 Hf, bonded to 2 F of the added atoms", "rise_Å": 0.26, "Bader_charge_e": [2.72, 2.79], "change_of_Löwdin_charge_e": 0.08, "back_bonds_an_atom": {"before": 6.0, "kept": 5.0, "lost_in_the_exchange": 1.0}, "kept_back_bonds": {"to": "O", "length_Å": [2.111, 2.198], "ICOHP_eV": [-4.91, -3.97], "ICOBI": [0.606, 0.485]}}], "broken_back_bonds_in_the_cell": 0}, "levels_eV": {"about": "The edges are the highest filled and lowest empty levels on the mesh, from the vacuum over the top face. The whole slab's are often states of its untreated back, so the upper half's take only levels with a third or more of their weight above about the starting slab's middle, and can jump by 1 eV or more as a level crosses that share. They are a thin slab's, which may be surface states, and aren't the bulk's ionisation energy or electron affinity.", "edges": {"r²SCAN+rVV10": {"before": {"whole_slab": [-7.01, -2.14], "upper_half": [-7.01, -2.14]}, "after": {"whole_slab": [-7.55, -2.72], "upper_half": [-7.55, -2.67]}}, "HSE06": {"before": {"whole_slab": [-7.74, -1.76], "upper_half": [-7.74, -1.76]}, "after": {"whole_slab": [-8.29, -2.34], "upper_half": [-8.29, -2.26]}}}, "rise_of_the_vacuum_level_over_the_held_atoms'_potential": {"r²SCAN+rVV10": 0.59, "RPBE": 0.55, "rev-vdW-DF2": 0.57, "HSE06": 0.6}}, "other_structures": {"others_that_r²SCAN+rVV10_relaxed_to_within_0.01_to_0.2_eV_a_cell": 8, "some_with_other_sites_or_bonds (which needn't be the next lowest)": [{"r²SCAN+rVV10_energy_above_this_one_eV_a_cell": 0.13, "added_atoms": "3 F bonded to 2 Hf; 1 F bonded to 1 Hf. Broken bonds of the surface's own: 0."}, {"r²SCAN+rVV10_energy_above_this_one_eV_a_cell": 0.24, "added_atoms": "3 F bonded to 2 Hf; 1 F bonded to 1 Hf. Broken bonds of the surface's own: 1."}]}, "structure": {"about": "Relaxed in r²SCAN+rVV10, in Cartesian Å, and without its 81 deepest atoms.", "cell": [[11.87, 0.0, 0.0], [-4.945, 11.033, 0.0], [0.0, 0.0, 31.0]], "added": ["F 4.54 7.11 13.16", "F 7.39 1.45 12.70", "F -2.87 10.56 12.30", "F 6.79 6.30 12.05"], "others": ["H 0.27 1.91 12.82", "H 1.57 10.71 12.62", "O 1.05 10.05 12.13", "O 0.39 2.55 12.11", "O 3.27 1.74 11.54", "O -2.32 5.31 11.53", "O 3.91 9.12 11.49", "O 9.70 1.58 11.38", "O 3.89 5.20 11.37", "Hf 4.97 7.24 11.30", "O -1.53 8.81 11.29", "O 6.38 8.84 11.18", "Hf -0.68 10.84 11.14", "O 0.14 5.07 11.12", "Hf -1.25 3.47 11.06", "O 6.50 3.78 10.98", "O 0.95 7.44 10.97", "Hf -1.08 6.86 10.85", "Hf 7.57 1.94 10.81", "Hf 5.16 10.62 10.80", "Hf 4.49 3.23 10.79", "O 5.58 1.38 10.78", "Hf -3.56 9.38 10.73", "O 0.20 0.15 10.61", "Hf 2.03 5.64 10.59", "Hf 2.11 9.08 10.50", "Hf 7.74 5.37 10.48", "Hf 1.51 1.70 10.46", "O -3.21 7.34 10.10", "O 8.02 0.03 10.07", "O 2.40 3.65 10.02", "O 3.26 7.26 9.92", "O 8.81 3.52 9.92", "O -2.32 10.94 9.83", "O 5.99 6.27 9.64", "O 0.36 9.94 9.61", "O -0.21 2.75 9.55"]}, "run_times": ["r²SCAN+rVV10 relaxation of the starting surface in our DFT code, with other functionals' single points (126 atoms): 916 s on 16 vCPUs (AMD EPYC).", "r²SCAN+rVV10 relaxations of a gas in our DFT code, with other functionals' single points, 6 runs (2 to 5 atoms): 29 to 1,851 s each on 8 vCPUs (AMD EPYC).", "r²SCAN+rVV10 relaxations with the treatment undone, in our DFT code (126 atoms): 489 s on 16 vCPUs (AMD EPYC).", "HSE06 single points in our DFT code, from r²SCAN+rVV10's states (126 atoms): 82 s on one H100.", "basin hopping on the learned potentials PET-MAD-XS and PET-MAD-S (1.6), 2 runs (122 atoms): 1,390 to 1,517 s each on 16 vCPUs (AMD EPYC).", "r²SCAN+rVV10 relaxations of a coverage's candidates in our DFT code, with other functionals' single points (122 atoms): 3,448 s on 16 vCPUs (AMD EPYC).", "relaxations with a learned potential, and not DFT, 2 runs (122 atoms): 2 to 3 s each on one shared H100.", "r²SCAN+rVV10 relaxations of the surfaces that products leave behind, in our DFT code, with other functionals' single points (117 atoms): 732 s on 16 vCPUs (AMD EPYC).", "HSE06 single points in our DFT code, from r²SCAN+rVV10's states (122 atoms): 117 s on one H200."]}